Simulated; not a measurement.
{"formula": "C", "space_group": "Fd-3m", "property": "a dopant's or impurity's charge states, levels and formation energy", "of": {"defect": "interstitial W"}, "series": ["Guests between the atoms in C (Fd-3m)", "W between the atoms in different crystals"], "results": {"r²SCAN": {"method": {"name": "r²SCAN supercell at one k-point, searched from several starting structures in PBEsol, with more supplied afterwards, corrected for its size, and set against HSE06's band edges, with the energies of the states that are stable or nearly so from a larger supercell of 280 atoms", "program": "VASP 6.6.1 for the supercells and the alignment of the band edges, and our DFT code for the host's permittivities, gap in HSE06 and competing phases, with our own scripts for the search, the relaxations and the size correction", "known_error": "As it's run here, against 10 measured levels of interstitials (all in Si or Ge), this method was 0.08 eV off on average, or 7% of the gap (18% at worst), where guessing mid-gap is 27% off. Any that it didn't find in the gap (2) count as at its edge. That passed our mark. As it's run here, against 33 measured levels of 4d and 5d metals on a site (21 in Si or Ge), this method was 0.18 eV off on average, or 14% of the gap (35% at worst), and mostly too high, where guessing mid-gap is 26% off. Any that it didn't find in the gap (5) count as at its edge. That passed our mark. The tests of the method as it's run here weren't blind: the calculation, and our rules for which values count, were refined after results on those cases had been seen, though nothing was fitted to them. Formation energies were checked only for 8 interstitial 3d metals in Si, and were 0.43 eV (16%) from measured ones on average, and mostly too low.", "formation_energies": "They are VASP's, all lowered by 0.21 eV, which is our DFT code's difference from it on single points at a charge of 0, each with its own elements. That is because VASP's PAW files here are lighter. At a charge of +1 the shifted energy still lies about 0.16 eV above our DFT code's."}, "values": {"host_band_gap_in_HSE06_eV": 5.3, "stable_charges": [2, 1, 0, -1, -2], "transition_levels": [{"charges": "+2/+1", "above_valence_band_eV": 0.02, "below_conduction_band_eV": 5.28}, {"charges": "+1/0", "above_valence_band_eV": 0.93, "below_conduction_band_eV": 4.37}, {"charges": "0/-1", "above_valence_band_eV": 2.9, "below_conduction_band_eV": 2.4}, {"charges": "-1/-2", "above_valence_band_eV": 4.7, "below_conduction_band_eV": 0.6}], "formation_energy_with_fermi_level_at_valence_band_top_eV": {"+2": 20.2, "+1": 20.21, "0": 21.14, "-1": 24.04, "-2": 28.74}, "formation_energy_with_fermi_level_in_mid_gap_eV": 21.14, "growth_for_these_energies": {"favours_the_defect": "most", "chemical_potentials_from_elements_at_0_K_eV": {"W": -0.46}, "in_equilibrium_with": ["solid WC from the Materials Project"]}, "unpaired_electrons": {"+2": 0, "+1": 1, "0": 0, "-1": 1, "-2": 0}}, "bader_charges": {"method": "Bader's partition of r²SCAN's density in our DFT code, on VASP's structures and spins, in units of e. They are usually much smaller than formal charges.", "by_the_cell's_charge": {"+2": {"guest": 1.79, "nearest_neighbours": [{"element": "C", "count": 7, "mean_charge": -0.26, "in_the_perfect_crystal": 0.0}]}, "+1": {"guest": 1.7, "nearest_neighbours": [{"element": "C", "count": 5, "mean_charge": -0.29, "in_the_perfect_crystal": 0.0}]}, "0": {"guest": 1.84, "nearest_neighbours": [{"element": "C", "count": 10, "mean_charge": -0.21, "in_the_perfect_crystal": 0.0}]}, "−1": {"guest": 1.8, "nearest_neighbours": [{"element": "C", "count": 10, "mean_charge": -0.2, "in_the_perfect_crystal": 0.0}]}, "−2": {"guest": 1.62, "nearest_neighbours": [{"element": "C", "count": 10, "mean_charge": -0.18, "in_the_perfect_crystal": 0.0}]}}}, "second_code": {"method": "Our DFT code repeated the stable states in r²SCAN as single points on VASP's structures and spins, with its own PAW files and its own energies of the elements. It then searched each for a lower electronic state, with the spin free and the atoms held. The structures, the band edges, any change in a larger supercell and any hydrogen-like estimate are taken from the first calculation, so those aren't checked.", "levels_above_valence_band": {"(+2/+1)": {"VASP_eV": 0.02, "dft_eV": 0.01, "difference_as_percent_of_the_gap": -0.1}, "(+1/0)": {"VASP_eV": 0.93, "dft_eV": 1.09, "difference_as_percent_of_the_gap": 3.1}, "(0/−1)": {"VASP_eV": 2.9, "dft_eV": 2.88, "difference_as_percent_of_the_gap": -0.4}, "(−1/−2)": {"VASP_eV": 4.7, "dft_eV": 4.68, "difference_as_percent_of_the_gap": -0.3}}, "formation_energy_from_the_elements_in_mid_gap": {"VASP_eV": 20.9, "dft_eV": 20.68, "difference_as_percent": -1.0}, "search_by_charge": {"+2": "It found no state more than 0.05 eV lower.", "+1": "It found no state more than 0.05 eV lower.", "0": "It found no state more than 0.05 eV lower.", "−1": "It found no state more than 0.05 eV lower.", "−2": "It found no state more than 0.05 eV lower."}}, "g0w0": {"method": "Our DFT code ran G₀W₀ from r²SCAN, without spin–orbit coupling, on the host's own cell, with a k-mesh of 6×6×6, and on the defect's closed shells, with the supercell's 128 sites and one k-point. A closed shell's quasiparticle gives the level with the atoms held, and our own code corrects that for the cell's size, taking its charge as a point. VASP's energy of the relaxation that follows is added where an electron leaves, and subtracted where one arrives. A level that takes several electrons at once is the mean of its steps. These levels weren't converged in the cell's size or checked against measurements, and a d or f level can depend strongly on the functional from which G₀W₀ starts.", "host's_gap_eV": 5.78, "levels": {"(+2/+1)": {"r²SCAN's_level_as_percent_of_HSE06's_gap": 0, "G₀W₀'s_level_above_its_valence_band_eV": 0.14, "as_percent_of_its_gap": 2, "steps": [{"from_charge": 2, "to_charge": 1, "G₀W₀'s_level_with_the_atoms_held_eV": 0.69, "r²SCAN's_relaxation_energy_eV": 0.45, "change_in_a_larger_supercell_eV": -0.11}]}, "(+1/0)": {"r²SCAN's_level_as_percent_of_HSE06's_gap": 18, "G₀W₀'s_level_above_its_valence_band_eV": 1.06, "as_percent_of_its_gap": 18, "steps": [{"from_charge": 0, "to_charge": 1, "G₀W₀'s_level_with_the_atoms_held_eV": 1.08, "r²SCAN's_relaxation_energy_eV": 0.27, "change_in_a_larger_supercell_eV": -0.28}]}, "(0/−1)": {"r²SCAN's_level_as_percent_of_HSE06's_gap": 55, "G₀W₀'s_level_above_its_valence_band_eV": 3.08, "as_percent_of_its_gap": 53, "steps": [{"from_charge": 0, "to_charge": -1, "G₀W₀'s_level_with_the_atoms_held_eV": 3.4, "r²SCAN's_relaxation_energy_eV": 0.09, "change_in_a_larger_supercell_eV": -0.22}]}, "(−1/−2)": {"r²SCAN's_level_as_percent_of_HSE06's_gap": 89, "G₀W₀'s_level_above_its_valence_band_eV": 4.97, "as_percent_of_its_gap": 86, "steps": [{"from_charge": -2, "to_charge": -1, "G₀W₀'s_level_with_the_atoms_held_eV": 5.06, "r²SCAN's_relaxation_energy_eV": 0.04, "change_in_a_larger_supercell_eV": -0.12}]}}}}, "HSE06": {"method": {"name": "HSE06 supercell at one k-point, with the atoms relaxed from where r²SCAN left them after a search in PBEsol, and from the structures that were supplied afterwards, and corrected for its size, with r²SCAN's changes of energy in a larger supercell of 280 atoms", "program": "Our DFT code, after the semilocal runs in VASP 6.6.1, with our own scripts for the search, the relaxations and the size correction", "known_error": "As it's run here, against 9 measured levels of interstitials (all in Si or Ge), this method was 0.13 eV off on average, or 12% of the gap (28% at worst), where guessing mid-gap is 26% off. Any that it didn't find in the gap (2) count as at its edge. That missed our pass mark, since it lacked over a fifth of the levels. It gave no value for 1 more. As it's run here, against 33 measured levels of 4d and 5d metals on a site (21 in Si or Ge), this method was 0.12 eV off on average, or 10% of the gap (32% at worst), and mostly too high, where guessing mid-gap is 26% off. Any that it didn't find in the gap (6) count as at its edge. That passed our mark. The tests of the method as it's run here weren't blind: the calculation, and our rules for which values count, were refined after results on those cases had been seen, though nothing was fitted to them."}, "values": {"host_band_gap_eV": 5.3, "stable_charges": [1, 0, -1, -2], "transition_levels": [{"charges": "+1/0", "above_valence_band_eV": 0.88, "below_conduction_band_eV": 4.42}, {"charges": "0/-1", "above_valence_band_eV": 2.77, "below_conduction_band_eV": 2.53}, {"charges": "-1/-2", "above_valence_band_eV": 4.59, "below_conduction_band_eV": 0.71}]}}, "DD-RSH-CAM": {"method": {"name": "DD-RSH-CAM supercell at one k-point, with the atoms relaxed from where r²SCAN left them after a search in PBEsol, and from the structures that were supplied afterwards, and corrected for its size, with r²SCAN's changes of energy in a larger supercell of 280 atoms", "program": "Our DFT code, after the semilocal runs in VASP 6.6.1, with our own scripts for the search, the relaxations and the size correction", "known_error": "As it's run here, against 9 measured levels of interstitials (all in Si or Ge), this method was 0.23 eV off on average, or 20% of the gap (54% at worst), and mostly too high, where guessing mid-gap is 26% off. Any that it didn't find in the gap (2) count as at its edge. That missed our pass mark, since it lacked over a fifth of the levels. It gave no value for 1 more. As it's run here, against 31 measured levels of 4d and 5d metals on a site (21 in Si or Ge), this method was 0.17 eV off on average, or 13% of the gap (32% at worst), and mostly too high, where guessing mid-gap is 25% off. Any that it didn't find in the gap (6) count as at its edge. That passed our mark. It gave no value for 2 more. The tests of the method as it's run here weren't blind: the calculation, and our rules for which values count, were refined after results on those cases had been seen, though nothing was fitted to them."}, "values": {"host_band_gap_eV": 5.56, "stable_charges": [2, 1, 0, -1, -2], "transition_levels": [{"charges": "+2/+1", "above_valence_band_eV": 0.1, "below_conduction_band_eV": 5.45}, {"charges": "+1/0", "above_valence_band_eV": 1.05, "below_conduction_band_eV": 4.5}, {"charges": "0/-1", "above_valence_band_eV": 2.96, "below_conduction_band_eV": 2.6}, {"charges": "-1/-2", "above_valence_band_eV": 4.72, "below_conduction_band_eV": 0.84}]}}}, "formation_energy_from_the_elements_in_mid_gap": {"about": "The guest comes from its element at 0 K, and any atom that it replaces returns to its own, so no compound limits their chemical potentials. The Fermi level is in the middle of HSE06's gap, and each method has its own lowest charge there. The elements have r²SCAN's structures and magnetic orders in each method, but for weak moments and moves worth under 0.05 eV, and any change that r²SCAN found in a larger supercell is added in each, unless the notes on HSE06 say otherwise. Unless it's noted otherwise, the r²SCAN and rev-vdW-DF2 values are VASP's, shifted by our DFT code's difference from it on single points in r²SCAN. The HSE06 value comes from the same code and supercells as its levels, with no dispersion forces. The rev-vdW-DF2 value comes from single points in VASP on r²SCAN's structures and spins, at each charge within 0.5 eV of the lowest in r²SCAN. HSE06's and rev-vdW-DF2's formation energies haven't been checked against measurements. HSE06's value rests on elemental W, and a hybrid is poorly suited to a metal with partly filled d bands. The shift of VASP's values is 0.21 eV downwards.", "r²SCAN": {"program": "VASP, shifted towards our DFT code", "charge": 0, "energy_eV": 20.68}, "HSE06": {"program": "our DFT code", "charge": 0, "energy_eV": 20.48, "by_charge_with_fermi_level_at_valence_band_top_eV": {"+1": 19.6, "0": 20.48, "−1": 23.25, "−2": 27.84}}, "rev-vdW-DF2": {"program": "VASP, shifted towards our DFT code", "charge": 0, "energy_eV": 20.28}, "agreement": {"on_the_sign": "they agree", "spread_eV": 0.4, "spread_as_percent_of_the_mean_size": 2}}, "explaining_quantities": {"about": "These are for the first supercell, and the charges that came out stable, except those whose energy is only an estimate. Each functional relaxes from the last one's structure, and stops once it's predicted to gain under 8 meV more (16 in r²SCAN, after its first step), so distances may be a few hundredths of an Å off its own minimum, or still the last one's. One k-point can split bonds that should be equal, by as much as 6% for a soft centre in a narrow gap, and so a splitting of that size doesn't show a real distortion. A guest's move off its site may be false too. Orbitals are Kohn–Sham ones at the supercell's one k-point, which misses the band edges, and count from that functional's own valence-band top with no correction for the cell's charge, so they aren't transition levels. The nearest atoms needn't all be bonded.", "host_band_edges_on_r²SCAN's_structure_with_the_mean_potentials_aligned": {"r²SCAN": {"valence_band_top_eV": 0.0, "conduction_band_bottom_eV": 4.33}, "HSE06": {"valence_band_top_eV": -0.6, "conduction_band_bottom_eV": 4.7}}, "host_static_permittivity_in_r²SCAN_principal_values": [5.8, 5.8, 5.8], "r²SCAN": {"moments_and_shares": "within VASP's atomic spheres", "by_charge": {"+2": {"nearest_atoms_Å": {"C": [1.84, 1.84, 1.85, 1.9, 2.05, 2.21, 2.21, 2.26]}, "largest_move_of_a_host_atom_Å": 1.48, "the_cell's_moment_μB": 0, "highest_filled_orbital": {"eV": -0.47, "percent_on_the_guest": 5}, "lowest_empty_orbital": {"eV": 0.8, "percent_on_the_guest": 38}}, "+1": {"nearest_atoms_Å": {"C": [1.83, 1.84, 1.85, 1.85, 2.01]}, "largest_move_of_a_host_atom_Å": 1.52, "the_cell's_moment_μB": 1, "moment_on_the_guest_μB": 0.34, "highest_filled_orbital": {"eV": 0.23, "percent_on_the_guest": 39}, "lowest_empty_orbital": {"eV": 1.18, "percent_on_the_guest": 49}}, "0": {"nearest_atoms_Å": {"C": [1.98, 1.99, 1.99, 2.0, 2.0, 2.21, 2.22, 2.24, 2.38, 2.38, 2.43, 2.45]}, "largest_move_of_a_host_atom_Å": 2.25, "the_cell's_moment_μB": 0, "highest_filled_orbital": {"eV": 0.8, "percent_on_the_guest": 39}, "lowest_empty_orbital": {"eV": 2.2, "percent_on_the_guest": 52}}, "-1": {"nearest_atoms_Å": {"C": [1.98, 1.98, 1.98, 1.99, 2.02, 2.22, 2.23, 2.23, 2.4, 2.4, 2.46, 2.46]}, "largest_move_of_a_host_atom_Å": 2.25, "the_cell's_moment_μB": 1, "moment_on_the_guest_μB": 0.64, "highest_filled_orbital": {"eV": 2.26, "percent_on_the_guest": 46}, "lowest_empty_orbital": {"eV": 3.2, "percent_on_the_guest": 66}}, "-2": {"nearest_atoms_Å": {"C": [1.98, 1.98, 1.98, 1.98, 2.02, 2.22, 2.22, 2.22, 2.41, 2.41, 2.46, 2.46]}, "largest_move_of_a_host_atom_Å": 2.26, "the_cell's_moment_μB": 0, "highest_filled_orbital": {"eV": 3.36, "percent_on_the_guest": 66}, "lowest_empty_orbital": {"eV": 4.18, "percent_on_the_guest": 38}}}}, "HSE06": {"moments_and_shares": "Hirshfeld's and Voronoi's, in our DFT code", "by_charge": {"+1": {"nearest_atoms_Å": {"C": [1.82, 1.84, 1.84, 1.84, 2.0]}, "largest_move_of_a_host_atom_Å": 1.51, "the_cell's_moment_μB": 1, "moment_on_the_guest_μB": 0.31, "highest_filled_orbital": {"eV": 0.3, "percent_on_the_guest": 24}, "lowest_empty_orbital": {"eV": 1.97, "percent_on_the_guest": 26}}, "0": {"nearest_atoms_Å": {"C": [1.74, 1.83, 1.84, 1.85, 1.98]}, "largest_move_of_a_host_atom_Å": 1.54, "the_cell's_moment_μB": 0, "highest_filled_orbital": {"eV": 0.88, "percent_on_the_guest": 26}, "lowest_empty_orbital": {"eV": 5.16, "percent_on_the_guest": 22}}, "-1": {"nearest_atoms_Å": {"C": [1.97, 1.98, 1.98, 1.98, 2.01, 2.22, 2.23, 2.23, 2.41, 2.41, 2.46]}, "largest_move_of_a_host_atom_Å": 2.25, "the_cell's_moment_μB": 1, "moment_on_the_guest_μB": 0.54, "highest_filled_orbital": {"eV": 2.32, "percent_on_the_guest": 25}, "lowest_empty_orbital": {"eV": 4.08, "percent_on_the_guest": 39}}, "-2": {"nearest_atoms_Å": {"C": [1.96, 1.96, 1.98, 1.98, 2.01, 2.21, 2.21, 2.22, 2.42, 2.42]}, "largest_move_of_a_host_atom_Å": 2.25, "the_cell's_moment_μB": 0, "highest_filled_orbital": {"eV": 3.46, "percent_on_the_guest": 39}, "lowest_empty_orbital": {"eV": 5.07, "percent_on_the_guest": 20}}}}, "DD-RSH-CAM": {"moments_and_shares": "Hirshfeld's and Voronoi's, in our DFT code", "by_charge": {"+2": {"nearest_atoms_Å": {"C": [1.83, 1.83, 1.84, 1.89, 2.04, 2.21, 2.21, 2.26]}, "largest_move_of_a_host_atom_Å": 1.48, "the_cell's_moment_μB": 0, "highest_filled_orbital": {"eV": -0.53, "percent_on_the_guest": 2}, "lowest_empty_orbital": {"eV": 2.03, "percent_on_the_guest": 21}}, "+1": {"nearest_atoms_Å": {"C": [1.82, 1.84, 1.84, 1.84, 2.0]}, "largest_move_of_a_host_atom_Å": 1.51, "the_cell's_moment_μB": 1, "moment_on_the_guest_μB": 0.32, "highest_filled_orbital": {"eV": 0.28, "percent_on_the_guest": 24}, "lowest_empty_orbital": {"eV": 2.34, "percent_on_the_guest": 26}}, "0": {"nearest_atoms_Å": {"C": [1.74, 1.83, 1.84, 1.85, 1.98]}, "largest_move_of_a_host_atom_Å": 1.54, "the_cell's_moment_μB": 0, "highest_filled_orbital": {"eV": 0.86, "percent_on_the_guest": 26}, "lowest_empty_orbital": {"eV": 5.5, "percent_on_the_guest": 21}}, "-1": {"nearest_atoms_Å": {"C": [1.97, 1.98, 1.98, 1.98, 2.01, 2.23, 2.23, 2.23, 2.41, 2.41, 2.46]}, "largest_move_of_a_host_atom_Å": 2.25, "the_cell's_moment_μB": 1, "moment_on_the_guest_μB": 0.55, "highest_filled_orbital": {"eV": 2.27, "percent_on_the_guest": 22}, "lowest_empty_orbital": {"eV": 4.4, "percent_on_the_guest": 38}}, "-2": {"nearest_atoms_Å": {"C": [1.96, 1.96, 1.98, 1.98, 2.01, 2.21, 2.22, 2.22, 2.42, 2.42]}, "largest_move_of_a_host_atom_Å": 2.25, "the_cell's_moment_μB": 0, "highest_filled_orbital": {"eV": 3.38, "percent_on_the_guest": 38}, "lowest_empty_orbital": {"eV": 5.42, "percent_on_the_guest": 20}}}}}, "structure": {"host": {"relaxed_in": "r²SCAN", "relaxed_by": "our DFT code", "origin_choice": 2, "cell": {"a": 3.56}, "sites": [["C", "8a", 0.125, 0.125, 0.125]], "starting_structure": "a measured one from the Crystallography Open Database"}, "defect_in_r²SCAN": {"supercell_vectors_Å": [[7.119, -7.119, 0.0], [7.119, 0.0, 7.119], [0.0, -7.119, 7.119]], "the_16_nearest_atoms_from_the_guest_by_charge_Å": {"+2": [["C", -1.49, -0.78, 0.76], ["C", 0.79, 1.47, 0.8], ["C", 0.8, -0.83, -1.44], ["C", -1.32, 1.31, -0.39], ["C", -0.98, 0.89, -1.57], ["C", -0.31, -1.56, 1.53], ["C", 1.55, 0.3, 1.55], ["C", 1.57, -1.59, -0.34], ["C", 2.41, -0.62, 0.59], ["C", 0.6, -0.61, 2.42], ["C", 0.6, -2.43, 0.59], ["C", 1.56, 2.11, -0.27], ["C", 1.57, 0.24, -2.14], ["C", -2.14, -1.58, -0.28], ["C", -0.26, -1.59, -2.14], ["C", -0.27, 2.14, 1.59]], "+1": [["C", -1.26, 1.27, -0.37], ["C", -1.37, -0.87, 0.87], ["C", 0.87, 1.36, 0.89], ["C", 0.87, -0.88, -1.38], ["C", -0.92, 0.88, -1.56], ["C", 1.63, 0.24, 1.63], ["C", -0.25, -1.63, 1.62], ["C", 1.63, -1.63, -0.27], ["C", 1.62, 2.04, -0.2], ["C", -2.05, -1.63, -0.2], ["C", 1.64, 0.18, -2.08], ["C", 2.48, -0.68, 0.66], ["C", -0.2, 2.06, 1.66], ["C", -0.19, -1.65, -2.07], ["C", -2.07, 0.18, 1.66], ["C", 0.67, -2.49, 0.66]], "0": [["C", 1.12, -1.59, -0.39], ["C", 1.11, 0.41, 1.6], ["C", -1.39, -1.01, -1.0], ["C", -1.38, 1.01, 1.02], ["C", 0.25, 1.42, -1.4], ["C", -1.89, 0.22, -1.13], ["C", -1.89, 1.14, -0.21], ["C", -0.81, -1.47, 1.49], ["C", 1.96, -0.56, -1.22], ["C", 1.96, 1.24, 0.57], ["C", 1.05, 0.38, -2.16], ["C", 1.06, 2.18, -0.37], ["C", -0.68, -1.57, -2.13], ["C", -0.68, 2.14, 1.58], ["C", 0.22, -2.43, -1.26], ["C", 0.22, 1.27, 2.45]], "-1": [["C", 1.14, -1.56, -0.41], ["C", 1.14, 0.42, 1.57], ["C", -1.39, -0.99, -1.01], ["C", -1.39, 1.02, 0.99], ["C", 0.3, 1.41, -1.41], ["C", -0.78, -1.47, 1.47], ["C", -1.89, 0.25, -1.16], ["C", -1.89, 1.16, -0.24], ["C", 1.98, -0.56, -1.24], ["C", 1.98, 1.25, 0.56], ["C", 1.08, 0.39, -2.17], ["C", 1.08, 2.18, -0.38], ["C", -0.67, -1.55, -2.14], ["C", -0.67, 2.14, 1.56], ["C", 0.23, -2.42, -1.27], ["C", 0.23, 1.27, 2.43]], "-2": [["C", -1.38, -0.98, -1.01], ["C", -1.38, 1.01, 0.98], ["C", 1.16, -1.55, -0.41], ["C", 1.16, 0.41, 1.55], ["C", 0.33, 1.41, -1.41], ["C", -0.76, -1.48, 1.48], ["C", -1.87, 1.17, -0.25], ["C", -1.87, 0.25, -1.17], ["C", 1.99, -0.56, -1.24], ["C", 1.99, 1.24, 0.56], ["C", 1.1, 0.38, -2.17], ["C", 1.1, 2.17, -0.38], ["C", -0.66, -1.56, -2.13], ["C", -0.66, 2.13, 1.56], ["C", 0.25, 1.27, 2.42], ["C", 0.24, -2.42, -1.27]]}}}, "notes": {"on all the methods": ["Charges from +4 to −4 were calculated, in a supercell of 128 atoms whose images lie 10.1 Å apart. There, at one mean-value k-point, away from Γ, VASP relaxed 169 defect structures with PBEsol, and then, with r²SCAN, the best at each charge that the defect held. A relaxation stops, often at its first step in the second functional, once it is predicted to gain under 4 meV more in the first or 8 meV in the second (16 after its first step), and that gain is counted. One that runs out of steps may have up to 50 meV left. The size correction (after Kumagai and Oba) uses a static permittivity of 5.8. Of the structures in PBEsol, 120 began from random places, at charges of +2, +1, 0, −1 and −2. An earlier best structure at each such charge was also relaxed further in PBEsol, towards a tolerance of 0.2 meV. Where PBEsol left other forms near the best there, the lowest few were relaxed in r²SCAN too. Last, five in PBEsol began from the best structure of a nearby charge. That stage, with its finds carried to nearby charges, lowered the first supercell's own state by 1.21 eV at +2, 1.78 eV at +1, 1.51 eV at 0, 0.48 eV at −1, 0.11 eV at −2, 0.12 eV at −3 and 0.64 eV at −4. After all that, three more structures were supplied, since other runs of ours suggested a lower state or a further stable charge. At 0, −1 and −2 there were three that we had reached by relaxations, at this charge or others, from a structure that our searches by DFT had found for another guest in this crystal. Each was relaxed in r²SCAN in the first supercell and, if it was sound there, in the larger one, which decides. That lowered r²SCAN's own state by 0.12 eV at 0, 2.03 eV at −1 and 2.78 eV at −2. Each form that we had reached so was also tried in PBEsol at any nearby charge where it seemed promising, and only the best were supplied.", "But for what was supplied, only its likeliest places and some random ones were calculated, so a lower one may have been missed.", "A guest that takes a host atom's site, and leaves that atom between the others, can count as this defect too, but the search often misses such forms. The values aren't compared with those of the two as separate defects, which may cost less.", "At a charge of +1, 0, −1 and −2 the larger supercell changed the energy by far more than is usual, so the two cells may have relaxed to different structures, and the energies and levels there are less sure.", "Only the nearest neighbours are listed, so longer bonds may be left out.", "Every value leaves out spin–orbit coupling, which in r²SCAN hardly changes the host's gap. It is strong in the 5d shell of W, so any level or spin that involves that shell is less sure.", "The host was relaxed with its symmetry kept. On a coarser k-mesh that both codes took, VASP's gap with the supercell's PAW files differs from our DFT code's in HSE06 by −0.018 eV (−0.3%), and in DD-RSH-CAM by −0.009 eV (−0.2%).", "DD-RSH-CAM's share of exact exchange comes from the electronic permittivity in r²SCAN, and wasn't made self-consistent. Fitted to the screening in the random-phase approximation on r²SCAN's bands, its inverse range is 1.68 Å⁻¹.", "The search can still miss a lower structure. In 91 settled defects of a random sample, twelve further random starting structures at each charge that they held lowered the least energy at some Fermi level by over 0.1 eV in 11, in r²SCAN's first supercell. The median of those falls was 0.4 eV (17% of the gap), and the largest 1.9 eV. Counting unstable charges too, 27 of 424 states fell by over 0.1 eV. This record's search had one more round than was tested there, and how often that still misses a structure wasn't measured.", "At a charge of −1, −2 and −3, the search's last stage replaced its earlier state, for a gain of under 0.5 eV. That earlier state could still be the lower in a larger supercell or a hybrid.", "To scale any error here, 0.1 eV is 1.9% of this crystal's gap in HSE06. The tests and other runs of ours that the methods' notes cite mostly used earlier builds of the programs."], "on r²SCAN": ["Aligned by the mean electrostatic potential, HSE06's valence-band top lies 0.60 eV below r²SCAN's, and its conduction-band bottom 0.38 eV above r²SCAN's, whose gap is 4.33 eV with the supercell's settings. Unless it is said below, a deep level stays put while those edges move, so its depth changes by that edge's shift.", "With r²SCAN, VASP also relaxed the states that are stable or nearly so in a larger supercell, of 280 atoms whose images lie 12.8 Å apart, and corrected them likewise. That changed their energies by −0.51 eV at +2, −0.62 eV at +1, −0.90 eV at 0, −1.12 eV at −1 and −1.25 eV at −2. The results include those changes, while the structures and the relaxation that follows a capture are the first cell's. Any other charge takes the change of the nearest one that was repeated. Counting from the valence-band top, the first cell alone gave (+2/+1) at 0.13 eV; (+1/0) at 1.21 eV; (0/−1) at 3.12 eV; (−1/−2) at 4.82 eV. A still larger cell might move (+2/+1), (+1/0), (0/−1), (−1/−2) and the formation energy by up to as much again, either way.", "At a charge of +2, it has 7 C at 1.84 to 2.21 Å, and one C atom has moved 1.5 Å away from it. At a charge of +1, with one unpaired electron and 62% of the atoms' spin on one W and one C, it has 5 C at 1.83 to 2.01 Å, and one C atom has moved 1.5 Å away from it. At a charge of 0, it has 10 C at 1.98 to 2.38 Å, and one C atom has moved 2.2 Å off its site. At a charge of −1, with one unpaired electron and 70% of the atoms' spin on one W, it has 10 C at 1.98 to 2.40 Å, and one C atom has moved 2.3 Å off its site. At a charge of −2, it has 10 C at 1.98 to 2.41 Å, and one C atom has moved 2.3 Å off its site.", "From its element at 0 K, whatever else that would form, it costs 0.46 eV less.", "At a charge of −1 the defect can capture a hole from the valence-band top, which frees 2.90 eV. That makes the band 0.22 eV wide at half its height in the cold, and 0.23 eV at 300 K. The two states' parabolas cross 22.2 eV up, which is the classical barrier to capture without light. Any error in HSE06's gap passes into these energies. Stiff modes rule the phonons' mean energy, so the Huang–Rhys factor is a lower bound. This isn't the light of a transition within W's own d or f shells, which wasn't calculated. In our tests of an earlier version of this method in GaN, emission peaks were 0.15 to 0.9 eV too low, or 4 to 26% of its gap.", "Where W has a partly filled d or f shell, its levels are less sure, since r²SCAN misplaces such a shell. That near the valence-band top, and at so high a charge, (+2/+1) may not lie in the gap at all, given the error of the correction for the cell's size.", "With the Fermi level at the valence-band top, the formation energy is 24.71 eV at a charge of +4, 23.18 eV at +3, 37.73 eV at −3 and 44.98 eV at −4. By these runs those charges are never stable, and in a larger cell the defect may not keep them.", "The size correction reaches 1.9 eV in the first supercell, so the energy at a charge of +2 is less sure. The level (+2/+1) lies inside r²SCAN's own valence band, and would leave the gap if it moved with that edge to HSE06's. HSE06 often makes so wide a gap too narrow, by a few tenths of an eV or, in the widest, by over 2 eV, so levels may lie further from one edge or both than is given, and one just inside the true gap may be missed. The edges' error also passes into the formation energies of charged states, and of those with a shallow or localised carrier.", "The chemical potentials rest on energies at 0 K in r²SCAN, by our DFT code, of the elements, the host and any competing phases, each relaxed within its symmetry and searched for lower magnetic states in small cells. Those phases were picked from lists of known and predicted crystals by earlier calculations and learned potentials' estimates, so one may have been missed. Unmeasured cells that seem to be only the host with a little of the guest weren't counted.", "At a charge of +1 it has in effect taken one C's site in the first supercell, so the atom without a site is the host's."], "on HSE06": ["Our DFT code then relaxed the perfect cell and 13 of the defect's structures in HSE06, on the same lattice. The perfect cell's atoms hardly moved. The valence-band top is the perfect cell's highest level, moved by HSE06's step from its k-point to the true top, and the gap of 5.3 eV is HSE06's by our DFT code.", "At each structure's end our DFT code searched for a lower electronic state, with the net spin free. The atoms were held in that search, so it can miss a state that is lower only once they have moved. For the states that count it found none more than 0.03 eV lower.", "Last, this hybrid relaxed the defect straight from each supplied structure. At −1 and −2 that gave the state that counts, whose gain on relaxing is from there. At 0 that gave no clearly lower state that is counted.", "With r²SCAN, VASP also relaxed the states that are stable or nearly so in a larger supercell, of 280 atoms whose images lie 12.8 Å apart, and corrected them likewise. That changed their energies by −0.51 eV at +2, −0.62 eV at +1, −0.90 eV at 0, −1.12 eV at −1 and −1.25 eV at −2. HSE06 wasn't run in that cell, and its energies at those charges are given the same changes. A still larger cell might move a level by up to as much again, either way. Any other charge takes the change of the nearest one that was repeated. But the hybrid's state takes −0.80 eV at 0 instead, which is r²SCAN's change for another of its structures or spins.", "As the Fermi level rises through the gap, the defect's charge goes from +1 to 0, then −1, then −2. (+1/0) lies 0.88 eV above the valence-band top and 4.42 eV below the conduction-band bottom. (0/−1) lies 2.77 eV above the valence-band top and 2.53 eV below the conduction-band bottom. (−1/−2) lies 4.59 eV above the valence-band top and 0.71 eV below the conduction-band bottom.", "Counting from the valence-band top, the study from r²SCAN's energies, in the same gap, has (+2/+1) at 0.02 eV; (+1/0) at 0.93 eV; (0/−1) at 2.90 eV; (−1/−2) at 4.70 eV.", "At a charge of +1, with one unpaired electron and 51% of the atoms' spin on one W and one C, it has 5 C at 1.82 to 2.00 Å, and one C atom has moved 1.5 Å away from it. At a charge of 0, it has 5 C at 1.74 to 1.98 Å, and one C atom has moved 1.5 Å away from it. At a charge of −1, with one unpaired electron and 54% of the atoms' spin on one W, it has 9 C at 1.97 to 2.41 Å, and one C atom has moved 2.2 Å off its site. At a charge of −2, it has 8 C at 1.96 to 2.22 Å, and one C atom has moved 2.3 Å off its site.", "The defect's own relaxation in HSE06 gained 0.01 eV at +4, 0.01 eV at +3, 0.02 eV at +2, 0.01 eV at +1, 0.02 eV at 0, 0.01 eV at −1, 0.01 eV at −2, 0.01 eV at −3 and 0.02 eV at −4.", "At a charge of −1 the defect can capture a hole from the valence-band top, which frees 2.77 eV. Its luminescence isn't settled, since the larger supercell changed its two charges' energies unequally, and gave no relaxation energy that applies to it. The atoms then rearrange, by 12.1 amu^½ Å in mass-weighted distance. An atom moves by 1.5 Å or more, even to the nearest copy of the final structure. Any error in HSE06's gap passes into these energies. So this capture's relaxation may include a step from one well to another, which one pair of parabolas doesn't describe, and no phonon energy, Huang–Rhys factor, barrier or width is given.", "Where W has a partly filled d or f shell, its levels are less sure, since its starting structures and spins come mostly from semilocal functionals, and a hybrid too can misplace such a shell.", "HSE06 often makes so wide a gap too narrow, by a few tenths of an eV or, in the widest, by over 2 eV, so levels may lie further from one edge or both than is given, and one just inside the true gap may be missed.", "At a charge of +1 and 0 it has in effect taken one C's site in the first supercell, so the atom without a site is the host's."], "on DD-RSH-CAM": ["Our DFT code then relaxed the perfect cell and 13 of the defect's structures in DD-RSH-CAM, on the same lattice. The perfect cell's atoms hardly moved. The valence-band top is the perfect cell's highest level, moved by DD-RSH-CAM's step from its k-point to the true top, and the gap of 5.6 eV is DD-RSH-CAM's by our DFT code. DD-RSH-CAM's share of exact exchange falls from 100% at short range to 17% at long range, which is the inverse of the crystal's electronic permittivity, and is half way between at 0.3 Å.", "At each structure's end our DFT code searched for a lower electronic state, with the net spin free. The atoms were held in that search, so it can miss a state that is lower only once they have moved. For the states that count it found none more than 0.03 eV lower.", "Last, this hybrid relaxed the defect straight from each supplied structure. At −1 and −2 that gave the state that counts, whose gain on relaxing is from there. At 0 that gave no clearly lower state that is counted.", "With r²SCAN, VASP also relaxed the states that are stable or nearly so in a larger supercell, of 280 atoms whose images lie 12.8 Å apart, and corrected them likewise. That changed their energies by −0.51 eV at +2, −0.62 eV at +1, −0.90 eV at 0, −1.12 eV at −1 and −1.25 eV at −2. DD-RSH-CAM wasn't run in that cell, and its energies at those charges are given the same changes. A still larger cell might move a level by up to as much again, either way. Any other charge takes the change of the nearest one that was repeated. But the hybrid's state takes −0.80 eV at 0 instead, which is r²SCAN's change for another of its structures or spins.", "As the Fermi level rises through the gap, the defect's charge goes from +2 to +1, then 0, then −1, then −2. (+2/+1) lies 0.10 eV above the valence-band top and 5.45 eV below the conduction-band bottom. (+1/0) lies 1.05 eV above the valence-band top and 4.50 eV below the conduction-band bottom. (0/−1) lies 2.96 eV above the valence-band top and 2.60 eV below the conduction-band bottom. (−1/−2) lies 4.72 eV above the valence-band top and 0.84 eV below the conduction-band bottom.", "Counting from the valence-band top, the study from r²SCAN's energies, in HSE06's gap of 5.3 eV, has (+2/+1) at 0.02 eV; (+1/0) at 0.93 eV; (0/−1) at 2.90 eV; (−1/−2) at 4.70 eV. That puts (+2/+1) 5.28 eV, (+1/0) 4.37 eV, (0/−1) 2.40 eV and (−1/−2) 0.60 eV below HSE06's conduction-band bottom.", "At a charge of +2, it has 7 C at 1.83 to 2.21 Å, and one C atom has moved 1.5 Å away from it. At a charge of +1, with one unpaired electron and 51% of the atoms' spin on one W and one C, it has 5 C at 1.82 to 2.00 Å, and one C atom has moved 1.5 Å away from it. At a charge of 0, it has 5 C at 1.74 to 1.98 Å, and one C atom has moved 1.5 Å away from it. At a charge of −1, with one unpaired electron and 55% of the atoms' spin on one W, it has 9 C at 1.97 to 2.41 Å, and one C atom has moved 2.2 Å off its site. At a charge of −2, it has 8 C at 1.96 to 2.22 Å, and one C atom has moved 2.2 Å off its site.", "The defect's own relaxation in DD-RSH-CAM gained 0.01 eV at +4, 0.01 eV at +3, 0.02 eV at +2, 0.02 eV at +1, 0.02 eV at 0, 0.01 eV at −1, 0.01 eV at −2, 0.01 eV at −3 and 0.02 eV at −4.", "At a charge of −1 the defect can capture a hole from the valence-band top, which frees 2.96 eV. Its luminescence isn't settled, since the larger supercell changed its two charges' energies unequally, and gave no relaxation energy that applies to it. The atoms then rearrange, by 12.1 amu^½ Å in mass-weighted distance. An atom moves by 1.5 Å or more, even to the nearest copy of the final structure. Any error in DD-RSH-CAM's gap passes into these energies. So this capture's relaxation may include a step from one well to another, which one pair of parabolas doesn't describe, and no phonon energy, Huang–Rhys factor, barrier or width is given.", "Where W has a partly filled d or f shell, its levels are less sure, since its starting structures and spins come mostly from semilocal functionals, and a hybrid too can misplace such a shell. That near the valence-band top, and at so high a charge, (+2/+1) may not lie in the gap at all, given the error of the correction for the cell's size.", "At a charge of +1 and 0 it has in effect taken one C's site in the first supercell, so the atom without a site is the host's."]}, "run_times": ["HSE06 single point, with a search for lower states, in our DFT code (128 atoms): 159 s on 8 vCPUs (AMD EPYC).", "HSE06 relaxation, with a search for lower states, in our DFT code, 11 runs (128 to 129 atoms): 114 to 1,515 s each on 8 vCPUs (AMD EPYC, Intel Xeon).", "HSE06 band edges of the host in our DFT code (2 atoms): 4 s on 16 vCPUs (AMD EPYC).", "DD-RSH-CAM single point, with a search for lower states, in our DFT code (128 atoms): 202 s on 8 vCPUs (AMD EPYC).", "DD-RSH-CAM relaxation, with a search for lower states, in our DFT code, 11 runs (128 to 129 atoms): 118 to 2,392 s each on 8 vCPUs (AMD EPYC, Intel Xeon).", "DD-RSH-CAM band edges of the host in our DFT code (2 atoms): 6 s on 16 vCPUs (AMD EPYC).", "HSE06 relaxation, with a search for lower states, in our DFT code, 4 runs (129 atoms): 16 to 23 s each on one H100.", "HSE06 single point, with a search for lower states, in our DFT code (129 atoms): 10 s on one H100.", "DD-RSH-CAM relaxation, with a search for lower states, in our DFT code, 4 runs (129 atoms): 22 to 28 s each on one H100.", "DD-RSH-CAM single point, with a search for lower states, in our DFT code (129 atoms): 13 s on one H100.", "HSE06 single point of a reference in our DFT code (1 atoms): 16 s on 8 vCPUs (AMD EPYC).", "r²SCAN single point, with a search for lower states, in our DFT code, 6 runs (128 to 129 atoms): 28 to 236 s each on 8 vCPUs (AMD EPYC, AMD EPYC 9755, Intel Xeon).", "r²SCAN single point of a reference in our DFT code (1 atoms): 4 s on 8 vCPUs (AMD EPYC).", "G₀W₀ of the host in our DFT code (2 atoms): 8 s on 16 vCPUs (AMD EPYC).", "G₀W₀ of a doped supercell in our DFT code, 3 runs (129 atoms): 45 to 303 s each on 16 vCPUs (AMD EPYC, Intel Xeon, Intel Xeon 6975P-C)."]}